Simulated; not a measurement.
{"material": "amorphous SiO₂/largely crystalline HfO₂ with an oxide layer of Te, at 10.9×10¹⁴ cations/cm²", "family": "thinner and thicker dipole layers between amorphous silica and largely crystalline hafnia", "design": {"dopant": "Te", "codopant": null, "share": 50, "cations": 12}, "added_cations_1e14_per_cm2": {"Te": 10.88}, "method": "Learned potentials made this structure. NEP89 quenched the two films, and PET-MAD relaxed them, and then, with every mass set to 25 u, melted the middle of the stack at 5000 K, held it at 3200 K for 4.5 ps, cooled it to 1400 K in 9 ps and then to 100 K, and relaxed it. r²SCAN at 500 eV (PAW, Γ point, dipole correction) then relaxed it for up to 12 steps, towards 0.12 eV/Å. Atoms tagged 0 stayed where the potentials put them, and those tagged 2 moved as one body. The undoped stacks' and crystalline oxides' values were calculated beforehand in the DFT code, with the same PAW files. A threshold shift is the vacuum step of a blank, which is the same stack with a layer of HfO₂, less this stack's. The blank's layer has as many cations as this one. What HSE06 adds to the blank is taken from a blank with eight. No cell was tested for whether bonds still join the silica to the hafnia.", "check_against_measurements": "At this dose the method failed its check. With La, Al and Y, mean shifts from the blank were 0.37 V off, where predicting no shift gives 0.29, though the three came out in the measured order. From the stack with no layer, which wasn't the check's zero, they were 0.20 V off. The measured values were interpolated or scaled from other doses, and the other elements and quantities are unchecked at this one. No measured shift was compared for Te.", "limits": "There is no silicon channel, gate metal or fixed charge, and the layer was put at the interface by hand. The potentials have no explicit long-range electrostatics. PET-MAD's energies favour large dipoles more than r²SCAN's do, so it probably exaggerates differences between layers. The slab's free faces can set its gap. The melt's height is fixed by an assumed volume for each oxide, which the added thickness mostly repeats.", "note": "This is one small glass. Its step scatters from glass to glass by 0.6 to 1.2 V, depending on the layer, so only the mean of many is a prediction. A state's shares are as the DFT code divides it among the atoms, and another division would give other shares.", "zero_of_the_shifts": "The blank only adds HfO₂ to HfO₂, which should shift nothing, yet its vacuum step lies 0.41 ± 0.05 V from that of the stack with no layer, for an unknown cause. So the zero of these shifts is unsure by about that much, and those from the blank were mostly more negative than the measured ones.", "threshold_shift_of_all_cells_V": {"mean": -0.941, "standard_error": 0.08, "cells": 128, "mean_from_the_stack_with_no_layer": -0.531}, "r2SCAN": {"vacuum_step_hafnia_less_silica_eV": -1.116, "slab_gap_eV": 2.564, "highest_filled_state_shares": {"O": 0.95, "Si": 0.0, "Hf": 0.05, "Te": 0.0}, "lowest_empty_state_shares": {"O": 0.43, "Si": 0.0, "Hf": 0.0, "Te": 0.56}, "threshold_shift_V": -0.754, "largest_force_left_eV_per_angstrom": 0.332, "dopants": {"Te": {"effective_coordination_number": 3.34, "oxygen_bond_angstrom": 1.932, "share_of_its_oxygens_on_Si": 0.1, "share_of_its_oxygens_on_Hf": 0.42}}, "Si_O_Si_bridges": 47, "oxygens_on_one_Si": 3, "O_O_bonds": 0}, "structure_from_the_learned_potentials": {"cell_angstrom": [10.5, 10.5, 32.0], "elements": "O Si Si O Si Si O O O O O O O O Si Si O Si O O Si O Si O O O O O O O O O Si Si Si Si O Si O O O O O O O O O Si Si Si O O Si O Si Si Si O O Si O Si O O O O O O O O Si O O O O Hf O Hf Hf O O Hf O O Hf O O O O O O O O O Hf O O O O Hf Hf O Hf Hf Hf O O Hf O Hf O O Hf Hf Hf O Hf O Hf Hf O Hf O O O O O O O O O O O O Hf O O Hf O O Hf Hf O O O O Te O O Te O O Te O Te Te O O O O Te O Te O O O O O O Te O Te O O O Te O O Te Te", "tags": "001111010100100111101010100001111000001110011111100001000101111000001001212112212111211222221112121212211222212222211212111111122121111222211212111111111111111111111111111111111111", "positions_angstrom": [[3.792, 8.636, 7.729], [7.759, 6.128, 5.996], [9.435, 1.167, 9.44], [5.454, 9.4, 12.339], [10.409, 8.809, 8.94], [2.05, 9.499, 11.116], [2.529, 9.743, 5.799], [4.141, 5.276, 9.939], [0.84, 8.974, 7.603], [9.593, 7.389, 9.071], [9.82, 1.981, 8.131], [0.315, 0.647, 6.111], [0.923, 8.785, 10.21], [5.934, 2.507, 5.705], [5.158, 8.145, 8.47], [5.728, 0.476, 11.906], [8.047, 3.438, 12.076], [3.183, 1.16, 9.156], [4.407, 1.38, 12.21], [5.305, 6.587, 8.087], [10.305, 0.338, 12.036], [7.894, 6.068, 7.607], [5.136, 5.254, 11.238], [7.062, 10.428, 5.659], [6.202, 3.09, 9.82], [6.581, 5.103, 5.547], [7.075, 1.338, 7.857], [5.059, 8.904, 5.422], [7.426, 7.683, 5.586], [5.111, 8.321, 10.048], [3.045, 8.412, 11.787], [6.102, 0.48, 10.335], [7.627, 3.738, 10.471], [0.003, 4.905, 6.134], [1.467, 10.311, 6.884], [2.9, 5.617, 5.928], [6.392, 8.9, 7.727], [5.436, 4.038, 6.013], [4.516, 3.988, 12.056], [4.948, 6.678, 12.072], [8.272, 2.034, 10.112], [0.161, 3.307, 5.981], [8.515, 2.015, 5.808], [6.708, 5.169, 10.959], [1.292, 10.255, 12.366], [0.08, 1.063, 10.607], [3.077, 2.461, 10.16], [8.134, 2.144, 13.03], [6.104, 1.608, 9.134], [7.073, 1.446, 6.239], [10.377, 5.223, 7.733], [4.625, 1.343, 8.437], [3.629, 8.592, 6.093], [8.731, 4.694, 9.645], [6.535, 8.962, 6.088], [9.963, 1.967, 6.511], [4.356, 5.309, 8.352], [2.232, 2.953, 12.599], [9.2, 5.596, 5.413], [3.556, 2.696, 11.709], [3.012, 10.409, 10.19], [4.63, 8.191, 11.583], [9.329, 10.045, 9.026], [1.372, 5.433, 5.46], [4.016, 4.548, 5.341], [2.956, 5.472, 7.554], [5.168, 4.098, 7.628], [2.117, 0.875, 7.958], [9.574, 1.366, 13.048], [3.246, 7.139, 5.521], [9.157, 5.873, 8.586], [9.259, 9.566, 11.931], [4.241, 7.413, 26.659], [4.154, 8.34, 19.065], [0.744, 10.227, 26.614], [9.428, 9.8, 19.284], [4.227, 9.112, 22.964], [0.743, 3.607, 25.124], [4.244, 8.859, 25.137], [7.936, 3.736, 19.084], [5.995, 5.022, 24.642], [2.458, 5.348, 22.514], [7.861, 6.341, 22.758], [4.234, 6.43, 22.738], [4.242, 3.606, 25.126], [10.146, 9.236, 15.036], [9.088, 5.896, 20.527], [5.995, 10.272, 24.652], [0.742, 4.972, 26.599], [7.741, 10.226, 26.613], [7.745, 4.974, 26.599], [2.493, 5.021, 24.643], [7.628, 3.878, 22.898], [7.354, 9.0, 22.86], [2.482, 0.143, 22.669], [7.74, 2.169, 26.655], [8.496, 0.713, 16.44], [7.74, 7.413, 26.657], [3.122, 9.103, 16.462], [5.992, 6.269, 26.229], [7.78, 7.782, 21.377], [4.241, 2.167, 26.657], [0.743, 8.86, 25.139], [0.896, 2.71, 21.034], [7.502, 2.754, 20.93], [2.494, 2.492, 24.842], [9.493, 7.746, 24.847], [7.743, 8.86, 25.138], [9.492, 10.272, 24.657], [5.986, 5.339, 22.561], [5.992, 7.746, 24.846], [2.492, 10.273, 24.654], [9.492, 6.267, 26.229], [9.491, 1.025, 26.238], [2.492, 6.268, 26.229], [1.122, 9.039, 22.982], [9.448, 4.958, 22.489], [0.743, 2.169, 26.653], [5.972, 0.035, 22.659], [5.992, 1.021, 26.236], [0.402, 0.867, 19.573], [0.929, 8.028, 21.332], [5.864, 4.035, 21.009], [4.251, 1.266, 22.56], [0.801, 3.926, 22.907], [0.413, 3.967, 19.276], [7.326, 1.286, 22.211], [9.492, 2.494, 24.843], [4.247, 10.225, 26.61], [9.554, 8.724, 20.988], [4.244, 4.972, 26.599], [5.991, 6.898, 21.003], [5.689, 1.752, 20.047], [2.026, 1.191, 16.882], [4.259, 7.922, 21.247], [9.494, 5.021, 24.641], [5.991, 2.493, 24.842], [7.741, 3.608, 25.124], [2.493, 7.747, 24.847], [4.237, 3.909, 22.982], [4.231, 2.777, 21.206], [2.493, 1.023, 26.236], [5.992, 8.486, 16.887], [0.743, 7.413, 26.658], [2.574, 9.5, 20.936], [2.702, 1.557, 20.355], [2.116, 10.46, 19.246], [0.447, 6.986, 13.766], [7.896, 2.785, 14.517], [0.656, 7.293, 15.672], [2.56, 6.842, 20.964], [0.852, 8.873, 19.24], [9.356, 4.922, 18.807], [0.175, 4.322, 13.621], [1.906, 3.247, 17.052], [4.367, 7.781, 17.288], [2.485, 3.135, 15.135], [8.037, 0.908, 19.52], [4.839, 0.924, 15.961], [9.364, 3.426, 16.749], [7.816, 2.527, 16.41], [8.014, 7.629, 13.505], [9.292, 5.839, 13.679], [9.452, 3.234, 21.285], [9.234, 8.896, 17.505], [9.4, 6.53, 15.732], [7.516, 8.948, 19.558], [5.48, 9.738, 20.825], [6.971, 1.027, 12.786], [6.286, 0.016, 19.238], [0.994, 1.309, 22.406], [2.051, 4.508, 13.851], [3.478, 3.484, 17.889], [9.518, 6.521, 11.744], [1.629, 5.563, 15.725], [8.47, 9.317, 15.831], [0.547, 6.369, 22.427], [2.565, 3.968, 21.028], [3.191, 0.37, 15.51], [8.269, 7.962, 11.671]]}, "structure_after_r2SCAN": {"cell_angstrom": [10.5, 10.5, 32.0], "elements": "O Si Si O Si Si O O O O O O O O Si Si O Si O O Si O Si O O O O O O O O O Si Si Si Si O Si O O O O O O O O O Si Si Si O O Si O Si Si Si O O Si O Si O O O O O O O O Si O O O O Hf O Hf Hf O O Hf O O Hf O O O O O O O O O Hf O O O O Hf Hf O Hf Hf Hf O O Hf O Hf O O Hf Hf Hf O Hf O Hf Hf O Hf O O O O O O O O O O O O Hf O O Hf O O Hf Hf O O O O Te O O Te O O Te O Te Te O O O O Te O Te O O O O O O Te O Te O O O Te O O Te Te", "tags": "001111010100100111101010100001111000001110011111100001000101111000001001212112212111211222221112121212211222212222211212111111122121111222211212111111111111111111111111111111111111", "positions_angstrom": [[3.792, 8.636, 7.729], [7.759, 6.128, 5.996], [9.444, 1.169, 9.447], [5.445, 9.405, 12.337], [10.413, 8.808, 8.944], [2.061, 9.491, 11.116], [2.529, 9.743, 5.799], [4.153, 5.272, 9.941], [0.84, 8.974, 7.603], [9.596, 7.387, 9.086], [9.82, 1.981, 8.131], [0.315, 0.647, 6.111], [0.931, 8.781, 10.209], [5.934, 2.507, 5.705], [5.158, 8.145, 8.47], [5.735, 0.476, 11.899], [8.056, 3.414, 12.104], [3.184, 1.154, 9.157], [4.418, 1.387, 12.206], [5.305, 6.587, 8.087], [10.324, 0.317, 12.046], [7.894, 6.068, 7.607], [5.14, 5.249, 11.245], [7.062, 10.428, 5.659], [6.218, 3.083, 9.825], [6.581, 5.103, 5.547], [7.075, 1.338, 7.857], [5.059, 8.904, 5.422], [7.426, 7.683, 5.586], [5.117, 8.325, 10.046], [3.046, 8.391, 11.778], [6.122, 0.482, 10.332], [7.645, 3.727, 10.492], [0.003, 4.905, 6.134], [1.467, 10.311, 6.884], [2.9, 5.617, 5.928], [6.392, 8.9, 7.727], [5.436, 4.038, 6.013], [4.5, 3.992, 12.064], [4.959, 6.679, 12.07], [8.3, 2.052, 10.122], [0.161, 3.307, 5.981], [8.515, 2.015, 5.808], [6.713, 5.145, 10.994], [1.318, 10.255, 12.367], [0.083, 1.046, 10.616], [3.074, 2.452, 10.164], [8.138, 2.124, 13.066], [6.101, 1.61, 9.13], [7.073, 1.446, 6.239], [10.377, 5.223, 7.733], [4.625, 1.343, 8.437], [3.629, 8.592, 6.093], [8.727, 4.713, 9.662], [6.535, 8.962, 6.088], [9.963, 1.967, 6.511], [4.356, 5.309, 8.352], [2.22, 2.956, 12.594], [9.2, 5.596, 5.413], [3.554, 2.692, 11.71], [3.023, 10.398, 10.186], [4.634, 8.189, 11.576], [9.337, 10.048, 9.031], [1.372, 5.433, 5.46], [4.016, 4.548, 5.341], [2.956, 5.472, 7.554], [5.168, 4.098, 7.628], [2.117, 0.875, 7.958], [9.568, 1.321, 13.059], [3.246, 7.139, 5.521], [9.157, 5.873, 8.586], [9.318, 9.503, 11.962], [3.904, 6.963, 26.777], [3.959, 7.788, 19.13], [0.406, 9.777, 26.732], [9.065, 9.444, 19.522], [3.894, 8.672, 23.058], [0.406, 3.157, 25.242], [3.906, 8.409, 25.255], [7.696, 3.351, 19.141], [5.658, 4.572, 24.76], [2.126, 4.947, 22.63], [7.522, 5.898, 22.955], [3.907, 5.995, 22.838], [3.905, 3.156, 25.244], [10.154, 9.071, 15.327], [8.68, 5.49, 20.696], [5.658, 9.822, 24.77], [0.405, 4.522, 26.717], [7.403, 9.776, 26.731], [7.408, 4.523, 26.717], [2.156, 4.571, 24.761], [7.299, 3.426, 22.992], [7.019, 8.552, 22.987], [2.197, -0.325, 22.809], [7.403, 1.719, 26.773], [8.826, 0.766, 16.319], [7.403, 6.963, 26.775], [3.53, 9.245, 16.684], [5.654, 5.818, 26.347], [7.496, 7.295, 21.525], [3.903, 1.717, 26.775], [0.406, 8.41, 25.257], [0.585, 2.376, 21.064], [7.183, 2.346, 20.983], [2.156, 2.042, 24.96], [9.156, 7.296, 24.965], [7.405, 8.41, 25.256], [9.154, 9.822, 24.775], [5.659, 4.899, 22.689], [5.654, 7.296, 24.964], [2.155, 9.823, 24.772], [9.154, 5.817, 26.347], [9.154, 0.575, 26.356], [2.155, 5.818, 26.347], [0.821, 8.609, 23.068], [9.111, 4.522, 22.611], [0.405, 1.719, 26.772], [5.668, -0.419, 22.768], [5.655, 0.571, 26.354], [0.03, 0.522, 19.727], [0.612, 7.621, 21.419], [5.536, 3.606, 21.112], [3.925, 0.809, 22.596], [0.476, 3.509, 23.001], [0.108, 3.742, 19.422], [6.985, 0.837, 22.223], [9.154, 2.043, 24.961], [3.909, 9.775, 26.729], [9.232, 8.313, 21.195], [3.906, 4.522, 26.717], [5.692, 6.462, 21.15], [5.35, 1.342, 20.091], [3.209, 1.517, 17.119], [3.975, 7.486, 21.314], [9.156, 4.571, 24.759], [5.653, 2.043, 24.961], [7.404, 3.158, 25.242], [2.156, 7.297, 24.965], [3.912, 3.461, 23.1], [3.914, 2.352, 21.315], [2.155, 0.573, 26.355], [6.016, 7.753, 17.109], [0.405, 6.963, 26.776], [2.269, 9.195, 20.952], [2.394, 1.313, 20.167], [1.72, 10.142, 19.318], [0.468, 6.933, 13.905], [7.914, 2.743, 14.564], [0.647, 7.177, 15.799], [2.249, 6.464, 21.072], [0.468, 8.518, 19.374], [9.05, 4.618, 18.898], [0.189, 4.276, 13.673], [2.458, 3.437, 17.025], [4.257, 7.42, 17.32], [2.627, 3.148, 15.095], [7.674, 0.539, 19.559], [5.769, 0.53, 16.21], [9.258, 3.444, 16.879], [7.81, 2.413, 16.45], [8.083, 7.606, 13.613], [9.322, 5.762, 13.787], [9.131, 2.804, 21.382], [8.812, 8.886, 17.626], [9.467, 6.326, 15.848], [7.201, 8.576, 19.79], [5.117, 9.345, 20.926], [6.968, 1.01, 12.804], [5.937, -0.397, 19.341], [0.843, 0.938, 22.379], [2.067, 4.494, 13.829], [3.973, 4.307, 17.431], [9.567, 6.483, 11.861], [1.669, 5.445, 15.762], [8.419, 9.409, 15.894], [0.212, 5.946, 22.494], [2.28, 3.605, 21.121], [4.008, 0.37, 15.785], [8.308, 7.901, 11.785]]}, "run_times": ["melt and quench of 2 cells with the learned potential PET-MAD, 64 runs (180 atoms): 2,871 to 10,060 s each on 4 vCPUs (AMD EPYC, Intel Xeon).", "r²SCAN relaxation, 128 runs (180 atoms): 181 to 1,734 s each on 16 vCPUs (AMD EPYC, Intel Xeon).", "HSE06 single point, 4 runs (180 atoms): 1,315 to 2,470 s each on 16 vCPUs (Intel Xeon)."]}